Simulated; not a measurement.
{"formula": "AgPdO2", "space_group": "Pmmm", "property": "plasma frequency and Fermi velocity", "method": {"name": "r²SCAN", "program": "The DFT code and BoltzTraP2 26.3.1", "known_error": "In our tests on 28 metals, its plasma frequencies missed the measured ones by 13% in the median and were mostly too high, most of all in the magnets Fe and FeSn, at 1.7 and 2.6 times the measured."}, "notes": ["BoltzTraP2 interpolated the bands from 595 irreducible k-points. The sums over the Fermi surface are at 300 K, without spin–orbit coupling. The plasma frequency is Drude's, unscreened. All electrons are taken to have one mean free path λ, which isn't calculated. Correlations that make electrons heavier are left out."], "values": {"plasma_frequency_eV": 3.17, "rms_fermi_velocity_1e5_m_per_s": 3.76, "resistivity_times_mean_free_path_1e-16_ohm_m2": 18.7, "lowest_plasma_frequency_eV": 1.78, "highest_plasma_frequency_eV": 4.2, "resistivity_times_mean_free_path_along_best_axis_1e-16_ohm_m2": 10.5, "resistivity_times_mean_free_path_along_worst_axis_1e-16_ohm_m2": 52.0}, "structure": {"cell": {"a": 2.998, "b": 3.356, "c": 5.417}, "sites": [["Ag", "1a", 0, 0, 0], ["Pd", "1h", 0.5, 0.5, 0.5], ["O", "2r", 0, 0.5, 0.2536]], "relaxed_in": "r²SCAN", "starting_structure": "a calculated one from the Alexandria database"}, "ground_state": {"method": "r²SCAN", "program": "dft", "energy_above_hull_meV_per_atom": 38, "magnetic_order": "none"}, "notes_on_the_results": {"notes": ["The plasma frequency is 4.20 eV along b, 3.06 along c and 1.78 along a, with a root mean square of 3.17. On their own k-mesh, these sums have 0.37 states per eV and atom at the Fermi level.", "The resistivity times λ is 10.5 × 10⁻¹⁶ Ω m² along b, 21.7 along c and 52.0 along a, with a harmonic mean of 18.7.", "The remaining notes are on the crystal's structure and ground state.", "The crystal lies 38 meV per atom above another structure of this formula, one from the Materials Project in space group P2/m."]}, "run_times": {"this_property": ["r²SCAN single point with band energies, 3 runs (4 atoms, 720 k-points): from 9 s (bands at 234 k-points) to 12 s (bands at 595 k-points) on 4 vCPUs (Intel Xeon), summing to 32 s.", "BoltzTraP2, band interpolation and Boltzmann transport, 2 runs (4 atoms, 2 bands): 2 s (234 irreducible k-points) and 3 s (595 irreducible k-points) on 4 vCPUs (AMD EPYC).", "Together these used 2.5 vCPU-minutes."]}}